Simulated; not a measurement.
{"formula": "Rh9Ir2Zn", "space_group": "P4/mmm", "property": "relaxed structure and formation energy", "method": {"name": "r²SCAN", "program": "dft", "known_error": "On alloys and other crystals with few anions or none in our tests, it missed measured formation enthalpies by 0.05 eV per atom and volumes by 1.5% on average. Its competing phases and elements may have used any of our builds. Put on one zero, their energies agreed within 0.13 meV per atom in nine of ten, but about one magnetic run in fifty ended in another state."}, "notes": ["A learned potential took the relaxation's first steps, and DFT finished it. No distortion of lower symmetry was looked for, except any that an order of spins or orbitals brings, so the crystal may be unstable against one.", "The values with spin–orbit coupling rest on a further run, with no atom moved. All the others leave it out.", "The hull is built from a list of measured and predicted phases of these elements, in the same method. Most of those were relaxed by a learned potential and then loosely by DFT, which in a few left the potential's cell as it was.", "In our tests the cohesive energies of 22 transition metals missed by 0.4 eV per atom on average, and a compound carries its elements' errors in proportion.", "The states at the Fermi level are averaged over about 0.1 eV.", "A label such as Rh1 counts that element's sites, in the structure's order.", "The formation energy is relative to fcc Rh, fcc Ir and hcp Zn.", "Our list of phases has no other structure of this formula, so none was compared."], "values": {"formation_energy_eV_per_atom": -0.063, "energy_above_hull_meV_per_atom": 25, "cohesive_energy_eV_per_atom": 5.45, "band_gap_eV": 0.0, "states_at_fermi_level_per_eV_per_atom": 1.05, "unenhanced_sommerfeld_coefficient_mJ_per_K2_per_mol_of_atoms": 2.48, "density_g_per_cm3": 13.82, "volume_Å3_per_atom": 13.78, "magnetic_order": "none", "formation_energy_with_spin_orbit_eV_per_atom": -0.069, "band_gap_with_spin_orbit_eV": 0.0, "states_at_fermi_level_with_spin_orbit_per_eV_per_atom": 1.05, "dimensions_of_bonding": 3, "is_polar": false, "nearest_neighbours_Å": {"Rh–Ir": 2.66, "Rh–Rh": 2.68, "Rh–Zn": 2.69}, "neighbours": {"Rh1": "4 Zn at 2.69 Å and 8 Rh at 2.70 Å [cuboctahedron]", "Rh2": "8 Rh (4 at 2.68 and 4 at 2.69 Å) and 4 Ir at 2.72 Å [cuboctahedron]", "Rh3": "8 Rh (4 at 2.68 and 4 at 2.70 Å) and 4 Ir at 2.69 Å [cuboctahedron]", "Rh4": "2 Ir at 2.66 Å, 8 Rh (4 at 2.69 and 4 at 2.70 Å) and 2 Zn at 2.70 Å [cuboctahedron]", "Ir": "12 Rh (4 at 2.66, 4 at 2.69 and 4 at 2.72 Å) [cuboctahedron]", "Zn": "12 Rh (4 at 2.69 and 8 at 2.70 Å) [cuboctahedron]"}, "shortest_distances_of_other_pairs_Å": {"Ir–Zn": 3.78, "Ir–Ir": 3.8, "Zn–Zn": 3.8}, "lowest_mixture_of_other_formulas": [{"formula": "Rh4Ir", "space_group": "I4/m", "share_of_atoms": 0.833, "formation_energy_eV_per_atom": -0.018, "structure_is_from": "Alexandria"}, {"formula": "RhZn", "space_group": "Pm-3m", "share_of_atoms": 0.167, "formation_energy_eV_per_atom": -0.436, "structure_is_from": "the Materials Project"}], "energy_above_that_mixture_meV_per_atom": 25}, "structure": {"cell": {"a": 3.804, "c": 11.429}, "sites": [["Rh", "1a", 0, 0, 0], ["Rh", "2e", 0, 0.5, 0.5], ["Rh", "2g", 0, 0, 0.3351], ["Rh", "4i", 0, 0.5, 0.168], ["Ir", "2h", 0.5, 0.5, 0.3304], ["Zn", "1c", 0.5, 0.5, 0]], "relaxed_in": "r²SCAN", "before_relaxation": {"source": "a calculated one from the Alexandria database", "space_group": "P4/mmm", "cell": {"a": 3.847, "c": 11.525}, "sites": [["Rh", "1a", 0, 0, 0], ["Rh", "2e", 0, 0.5, 0.5], ["Rh", "2g", 0, 0, 0.3352], ["Rh", "4i", 0, 0.5, 0.1683], ["Ir", "2h", 0.5, 0.5, 0.3303], ["Zn", "1c", 0.5, 0.5, 0]]}}, "notes_on_the_results": {"notes": ["No lower state came from starting with parallel or opposed spins."]}, "run_times": {"relaxation_and_ground_state": ["The learned potential PET-MAD, first guess at the structure, which DFT may not use (12 atoms): 17 s on 4 vCPUs (AMD EPYC).", "r²SCAN single point, 19 runs (12 atoms): from 15 s (196 k-points, light settings) to 95 s (243 k-points, spin-polarised, light settings) on 4 vCPUs (Intel Xeon), summing to 9.8 min.", "r²SCAN single point, 4 runs (24 atoms, spin-polarised, light settings): from 13 s (98 k-points) to 37 s (128 k-points) on 16 vCPUs (Intel Xeon), summing to 87 s.", "r²SCAN relaxation, 2 runs (12 atoms): 14 s (256 k-points, 4 steps) and 15 s (486 k-points, 3 steps) on 16 vCPUs (Intel Xeon).", "r²SCAN single point with band energies (12 atoms, 256 k-points, bands at 126 k-points): 16 s on 16 vCPUs (Intel Xeon).", "r²SCAN single point with density of states (12 atoms, 128 k-points, 1,024-point k-mesh for the density of states): 39 s on 4 vCPUs (Intel Xeon).", "r²SCAN+SOC single point with density of states (12 atoms, 128 k-points, 1,024-point k-mesh for the density of states): 25 s on 16 vCPUs (Intel Xeon).", "Together these used 85 vCPU-minutes."]}}